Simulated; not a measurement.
{"formula": "Y6InSi2Se3", "space_group": "C2/m", "property": "relaxed structure and formation energy", "method": {"name": "r²SCAN+rVV10", "program": "dft"}, "notes": ["A learned potential took the relaxation's first steps, and DFT finished it. No distortion of lower symmetry was looked for, except any that an order of spins or orbitals brings, so the crystal may be unstable against one.", "The hull is built from a list of measured and predicted phases of these elements, in the same method. Most of those were relaxed by a learned potential and then loosely by DFT, which in a few left the potential's cell as it was.", "In our tests the cohesive energies of 22 transition metals missed by 0.4 eV per atom on average, and a compound carries its elements' errors in proportion.", "The states at the Fermi level are averaged over about 0.1 eV.", "A label such as Y1 counts that element's sites, in the structure's order.", "Our list of phases has no other structure of this formula, so none was compared."], "structure": {"cell": {"a": 18.293, "b": 4.094, "c": 8.408, "beta": 106.67}, "sites": [["Y", "4i", 0.171, 0, 0.0901], ["Y", "4i", 0.1718, 0, 0.5695], ["Y", "4i", 0.4997, 0, 0.7368], ["In", "2a", 0, 0, 0], ["Si", "4i", 0.3362, 0, 0.6748], ["Se", "2c", 0, 0, 0.5], ["Se", "4i", 0.3331, 0, 0.1727]], "relaxed_in": "r²SCAN+rVV10", "before_relaxation": {"source": "a calculated one from the Alexandria database", "space_group": "C2/m", "cell": {"a": 18.384, "b": 4.123, "c": 8.434, "beta": 107.09}, "sites": [["Y", "4i", 0.172, 0, 0.0905], ["Y", "4i", 0.1719, 0, 0.5679], ["Y", "4i", 0.4998, 0, 0.7349], ["In", "2a", 0, 0, 0], ["Si", "4i", 0.3365, 0, 0.6762], ["Se", "2c", 0, 0, 0.5], ["Se", "4i", 0.3335, 0, 0.1734]]}}, "values": {"formation_energy_eV_per_atom": -1.417, "energy_above_hull_meV_per_atom": 100, "cohesive_energy_eV_per_atom": 5.29, "band_gap_eV": 0.0, "states_at_fermi_level_per_eV_per_atom": 0.34, "unenhanced_sommerfeld_coefficient_mJ_per_K2_per_mol_of_atoms": 0.8, "density_g_per_cm3": 5.18, "volume_Å3_per_atom": 25.14, "magnetic_order": "none", "dimensions_of_bonding": 3, "is_polar": false, "nearest_neighbours_Å": {"Y–Se": 2.85, "Y–Si": 2.87, "Y–In": 3.0}, "neighbours": {"Y1": "3 Se (1 at 2.85 and 2 at 3.00 Å), 2 Si at 2.87 Å and 1 In at 3.00 Å", "Y2": "3 Si (2 at 2.87 and 1 at 2.88 Å) and 3 Se (2 at 3.00 and 1 at 3.03 Å)", "Y3": "3 Se (2 at 2.86 and 1 at 2.93 Å), 1 Si at 2.89 Å and 2 In at 3.01 Å", "In": "6 Y (2 at 3.00 and 4 at 3.01 Å) [octahedron, angles 86 to 94°]", "Si": "6 Y (4 at 2.87, 1 at 2.88 and 1 at 2.89 Å) [octahedron, angles 87 to 97°]", "Se1": "6 Y (4 at 2.86 and 2 at 3.03 Å) [SeY₆ octahedron, angles 86 to 94°]", "Se2": "6 Y (1 at 2.85, 1 at 2.93 and 4 at 3.00 Å) [SeY₆ octahedron, angles 86 to 94°]"}, "shortest_distances_of_other_pairs_Å": {"Y–Y": 3.96, "In–Si": 3.99}, "lowest_mixture_of_other_formulas": [{"formula": "Y3SiSe2", "space_group": "Immm", "share_of_atoms": 0.75, "formation_energy_eV_per_atom": -1.775, "structure_is_by_analogy": true}, {"formula": "Y11In6Si4", "space_group": "I4/mmm", "share_of_atoms": 0.206, "formation_energy_eV_per_atom": -0.762, "structure_is_from": "the Materials Project"}, {"formula": "Y3In5", "space_group": "Pnma", "share_of_atoms": 0.039, "formation_energy_eV_per_atom": -0.637, "structure_is_from": "the Materials Project"}, {"formula": "YSi", "space_group": "Cmcm", "share_of_atoms": 0.005, "formation_energy_eV_per_atom": -0.925, "structure_is_from": "the Materials Project"}], "energy_above_that_mixture_meV_per_atom": 100}, "notes_on_the_results": {"notes": ["Through its 3 Se, each Y shares edges with 3 Y, and corners with 9 Y (Y–Se–Y 86 to 180°). That count leaves out In and Si.", "The formation energy is relative to hcp Y (ferromagnetic in r²SCAN+rVV10, unlike the real metal; the moments lower that metal by about 40 meV per Y atom), fcc In, diamond Si and trigonal Se.", "No lower state came from starting with parallel spins."], "on_the_method": {"known_error": "On compounds with a large volume per atom in our tests, it missed measured formation enthalpies by 0.06 eV per atom and volumes by 1.7% on average. Its competing phases and elements may have used any of our builds. Put on one zero, their energies agreed within 0.13 meV per atom in nine of ten, but about one magnetic run in fifty ended in another state."}}, "run_times": {"relaxation_and_ground_state": ["The learned potential PET-MAD, first guess at the structure, which DFT may not use (12 atoms): 10 s on 4 vCPUs (Intel Xeon).", "r²SCAN+rVV10 single point (12 atoms, 36 k-points, spin-polarised): 29 s on 4 vCPUs (Intel Xeon).", "r²SCAN+rVV10 single point, 4 runs (12 atoms): from 4 s (135 k-points, light settings) to 22 s (135 k-points, spin-polarised, light settings) on 16 vCPUs, summing to 51 s.", "r²SCAN+rVV10 relaxation, 2 runs (12 atoms): 13 s (135 k-points, 5 steps) and 16 s (288 k-points, 4 steps) on 16 vCPUs (AMD EPYC).", "r²SCAN+rVV10 single point with band energies (12 atoms, 160 k-points, bands at 225 k-points): 18 s on 16 vCPUs (AMD EPYC).", "Together these used 29 vCPU-minutes."]}}